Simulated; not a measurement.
{"formula": "KFe3Cl12", "space_group": "R3c", "property": "orbital make-up of the electronic states", "method": {"name": "r²SCAN+U+rVV10 (U = 2.5 eV on Fe), with Löwdin's projections of the states", "program": "our DFT code", "known_error": "In our tests on eleven compounds of Cr to Ni, VASP's U, which acts on other orbitals than our DFT code's, gave the d states 1 to 9 points more of the valence edge, in one made the lowest empty state another band's, and moved the d states' centre up by up to 0.4 eV and the anion's p down by up to 0.6 in the five where those were compared, while another choice of orbitals often changes a share by 10 to 60% of itself."}, "notes": ["Our DFT code projects the states on free atoms' orbitals, made orthogonal by Löwdin's method, and our own script averages over energy, so counts and shares are approximate.", "A shell's centre is the mean energy of the middle 80% of its filled states, over all its element's atoms, and its marks are the means around their 10% and 90% points. Its count includes its share of the bonds, so a formally empty shell has one too.", "Energies are from the Fermi level, and states are counted down to −12 eV, or −17 for K 3p and Cl 3p. A shell may have gaps between its marks, so its centre is a mean and needn't be a level. Weight in a distant band can pull a mark far out, and the centre too.", "The U lowers the filled states of the shell that it acts on and raises the empty ones, so these figures depend on its size.", "Densities of states are of both spins, and are converged to about 5%, except beside narrow peaks and in dips. Those at the Fermi level are averaged over about 0.1 eV, so beside a steep edge they take in its tail.", "The empty d shell of K isn't projected on, though those of Ca, Sr and Ba are. So the other atoms' figures take in part of that weight, and can read up to about a fifth higher than they would beside one of those three.", "The rest of the states lies in shells that aren't named, such as most elements' outer s, or in no orbital, as between the atoms. Most metals' empty p shells aren't projected on, so their neighbours' counts and shares take in part of that weight.", "The remaining notes are on the crystal's structure and ground state.", "r²SCAN+U+rVV10 can choose the wrong magnetic order, or give one to a crystal that really has none."], "caution": "The crystal's structure or ground state is in some doubt; see the notes after the results.", "structure": {"cell": {"a": 10.601, "c": 32.021}, "sites": [["K", "6a", 0, 0, 0], ["Fe", "18b", 0.0194, 0.3616, 0.283], ["Cl", "18b", 0.0481, 0.4963, 0.4618], ["Cl", "18b", 0.0234, 0.4707, 0.3408], ["Cl", "18b", 0.0795, 0.5077, 0.2296], ["Cl", "18b", 0.0631, 0.5231, 0.1033]], "relaxed_in": "r²SCAN+U+rVV10 (U = 2.5 eV on Fe)", "starting_structure": "a calculated one from the Alexandria database"}, "values": {"filled_shells": {"K 3p": {"electrons_per_atom": 6.0, "centre_eV": -11.42, "lower_mark_eV": -11.4, "upper_mark_eV": -11.4}, "Fe 3d": {"electrons_per_atom": 5.8, "centre_eV": -5.32, "lower_mark_eV": -6.1, "upper_mark_eV": -1.6}, "Cl 3p": {"electrons_per_atom": 5.4, "centre_eV": -1.65, "lower_mark_eV": -3.4, "upper_mark_eV": -0.6}}, "states_at_the_fermi_level_per_eV_per_atom": 0.35, "mean_states_per_eV_per_atom_in_ranges_from_the_fermi_level": {"−1.5 to 0 eV": 1.39, "−0.3 to 0 eV": 0.33, "0 to 0.3 eV": 0.41, "0 to 1.5 eV": 0.083}, "shares_at_the_fermi_level_percent": {"Cl 3p": 91, "Fe 3d": 7, "the rest": 1}, "states_at_the_fermi_level_per_eV_per_atom_of_its_element": {"Fe 3d": 0.14, "Cl 3p": 0.43}}, "ground_state": {"method": "r²SCAN+U+rVV10", "program": "our DFT code", "energy_above_hull_meV_per_atom": 171, "magnetic_order": "ferromagnetic"}, "notes_on_the_results": {"notes": ["Within 1.5 eV of the Fermi level the density of states, per eV and atom and averaged over about 0.1 eV, is highest (2.33) at −0.80 eV. It stays above half of that from −1.13 to −0.43 eV. Within 1.5 eV of the Fermi level it is lowest (0.000) at +1.30 eV.", "The remaining notes are on the crystal's structure and ground state.", "The crystal's relaxation moved far from the starting structure.", "The electrons with a U may settle in several states, and this is the lowest that a search found in this cell.", "The ground state's Fermi level lies about 0.3 eV below a gap of about 2.1 eV, with 4 holes between them for every 32 atoms.", "The crystal comes out as a metal with its U, which suits insulators: a U favours moments, and an order of charges or orbitals that would open a gap can be missed."]}, "run_times": {"this_property": ["Our DFT code, r²SCAN+U+rVV10 single point with density of states (32 atoms, 4×4×4 k-mesh, 8×8×8 k-mesh for the density of states, spin-polarised): 13 min on 16 vCPUs (Intel Xeon)."]}}